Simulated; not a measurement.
{"formula": "Cr2As", "space_group": "P4/nmm", "property": "electric field gradients and quadrupole couplings", "method": {"name": "r²SCAN", "program": "dft", "known_error": "In our tests on 74 crystals, none a known magnet or with a U, 83 quadrupole couplings lay typically 10% from the measured ones, but small ones can be far off, and in four salts with nearly degenerate d orbitals Fe's Mössbauer splittings were mostly 1.6 to 3 times too large."}, "notes": ["The gradients are for atoms at rest. Vzz is the tensor's principal value of largest size. A coupling is the size of eQVzz/h, for the isotope's tabulated quadrupole moment Q (Stone, IAEA, INDC(NDS)-0833, 2021). A site's number counts its element's sites in the structure's order.", "The gradients are those of the magnetic state, whose order, uneven filling of the orbitals or slight distortion can give a site a gradient or an asymmetry that the structure's symmetry forbids. Where it makes a site's atoms differ, the largest is given. An NQR line leaves out the hyperfine field of that order, which would split it.", "The remaining notes are on the crystal's structure and ground state.", "r²SCAN puts the magnetic metals Cr, Fe and Co too low in energy beside many of their compounds, so one that has been made can seem unstable, most of all where that element is among its competing phases.", "A non-collinear magnetic order, of which none was calculated, may be lower.", "r²SCAN can give a metal moments that are too large, or that the real one lacks, and can choose the wrong order.", "r²SCAN's large moments on Cr made several metals' volumes over 5% too large in our tests."], "caution": "Some of these results are doubtful; see the notes after them.", "structure": {"origin_choice": 2, "cell": {"a": 3.795, "c": 6.491}, "sites": [["Cr", "2a", 0.75, 0.25, 0], ["Cr", "2c", 0.25, 0.25, 0.3376], ["As", "2c", 0.25, 0.25, 0.7251]], "relaxed_in": "r²SCAN", "starting_structure": "a measured one from the Crystallography Open Database"}, "values": {"sites": {"Cr1": {"Vzz_1e21_V_per_m2": 2.21, "asymmetry": 0.54, "isotope": "53Cr", "quadrupole_coupling_size_MHz": 8.03, "highest_NQR_line_MHz": 4.21}, "Cr2": {"Vzz_1e21_V_per_m2": -3.3, "asymmetry": 0.19, "isotope": "53Cr", "quadrupole_coupling_size_MHz": 12.0, "highest_NQR_line_MHz": 6.03}, "As": {"Vzz_1e21_V_per_m2": 4.7, "asymmetry": 0.73, "Vzz_axis": "at right angles to c", "isotope": "75As", "quadrupole_coupling_size_MHz": 35.4, "highest_NQR_line_MHz": 19.2}}}, "ground_state": {"method": "r²SCAN", "program": "dft", "energy_above_hull_meV_per_atom": 74, "magnetic_order": "antiferromagnetic"}, "notes_on_the_results": {"notes": ["By Löwdin's projections, As's p orbital along the axis of Vzz holds 1.31 electrons, and the two across it 1.36 each on average. These counts move charge from anions to cations, so they compare only between sites with like neighbours, and to about 0.03 electron. In our tests an imbalance of under 0.2 electron followed the gradient poorly.", "At Cr1 and Cr2, a coarser mesh of k-points may change the gradient by up to a quarter, or by 0.04 × 10²¹ V/m² where it is small.", "The remaining notes are on the crystal's structure and ground state.", "Its volume ends 14% larger than in the measured structure from which it began, which is beyond the usual error.", "In its magnetic order, a distortion strains the crystal by up to 1.8% and shifts atoms by up to 0.03 Å, which is averaged out in the structure that is given."]}, "run_times": {"this_property": ["r²SCAN single point with electric field gradients, 2 runs (6 atoms, spin-polarised): 66 s (2,002 k-points) and 1.8 min (4,050 k-points) on 16 vCPUs (AMD EPYC).", "r²SCAN single point (6 atoms, 972 k-points, spin-polarised): 2.1 min on 4 vCPUs (AMD EPYC).", "Together these used 55 vCPU-minutes."]}}